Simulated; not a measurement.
{"formula": "NaClO4·H2O", "space_group": "C2/c", "property": "lattice thermal conductivity", "of": {"temperature_K": 600}, "method": {"name": "the phonons' Boltzmann equation with three-phonon, four-phonon and isotope scattering, and wave-like tunnelling between branches, on forces from r²SCAN", "program": "The DFT code, phono3py 4.13 and FourPhonon 1.3, with our own scripts for the force constants", "known_error": "In our tests near 300 K, some in PBEsol, crystals that were too anharmonic for this method or had imaginary modes came out at 0.3 to 4 times the measured value."}, "notes": ["An element's sites are numbered in the order in which the structure lists them.", "Wavevectors q are in the reciprocal axes of the conventional cell.", "The remaining notes are on the crystal's structure and ground state.", "The gap in r²SCAN is typically 20 to 30% too narrow, by our tests."], "caution": "Some of these results are doubtful; see the notes after them.", "structure": {"cell": {"a": 15.365, "b": 5.502, "c": 10.93, "beta": 109.79}, "sites": [["Na", "4c", 0.25, 0.25, 0], ["Na", "4e", 0, 0.5392, 0.25], ["H", "8f", 0.1072, 0.426, 0.5187], ["H", "8f", 0.1467, 0.3082, 0.422], ["Cl", "8f", 0.1274, 0.0262, 0.1962], ["O", "8f", 0.068, 0.1814, 0.6459], ["O", "8f", 0.0758, 0.2485, 0.1554], ["O", "8f", 0.1274, 0.4638, 0.4461], ["O", "8f", 0.1611, 0.0158, 0.3377], ["O", "8f", 0.2044, 0.0183, 0.1493]], "relaxed_in": "r²SCAN", "starting_structure": "a measured one from the Crystallography Open Database"}, "values": {"conductivity_W_per_m_K": null}, "ground_state": {"method": "r²SCAN", "program": "dft", "energy_above_hull_meV_per_atom": 46, "magnetic_order": "none"}, "notes_on_the_results": {"notes": ["The conductivity isn't settled, since at 600 K the calculated widths of its phonons are on average 89.0% of their frequencies, counting none as over 100%, and we trust this perturbation theory only up to 8%. Without four-phonon scattering, whose calculated rates are unsure once they are so high, the mean width would be 19.2%. The fitted force constants give no imaginary phonon.", "The solution itself came to 4.05 W/(m K), as a mean over directions. That and the figures below may be far off, and count as no values. In our tests, crystals that were too anharmonic mostly came out at 0.4 to 0.9 times their measured conductivities, but CuI at 4 times. The force constants were fitted to the forces in 70 randomly displaced supercells, with Born charges found by perturbation theory with r²SCAN.", "By direction, the solution came to 3.80 W/(m K) along a, 4.61 along b and 4.53 along c, and its principal values are 2.52, 4.61 and 5.01. The lowest lies 26° from the normal to b and c.", "The heat capacity is 2.72 MJ/(m³ K). In displacements as large as classical thermal motion's, the cubic forces are 23% of the harmonic ones. The strongest bonds set that figure, which says little of a loosely held atom. Over all the modes, most of which carry little heat, the phonons' widths are on average 89.0% of their frequencies, and would be 19.2% without four-phonon scattering. Four-phonon collisions make 90% of the scattering of those that carry the heat.", "Half of the heat is carried by phonons below 75 cm⁻¹, and nine tenths below 1119, in a spectrum that reaches 3756 and whose widest gap runs from 1647 to 3631. Half is carried by free paths of over 0.02 nm, in modes that hold 2.1% of the heat capacity. Half is carried by phonons that are faster than 1.2 km/s, and half by those that live longer than 0.02 ps. These medians follow whichever modes still carry the heat, so more scattering can raise them.", "By frequency, in steps of 200 cm⁻¹ from zero, the shares of the heat are 74, 7, 1, 3, 0 and 15%. By branch, counted from the lowest at each wavevector, the first 6 carry 22, 14, 7, 1, 1 and 1%, and the other 102 together 54%.", "These are the 8 modes with the largest shares of the heat on this mesh of 126 wavevectors, each with its number of equivalent wavevectors, its frequency, speed and lifetime, and their joint share: branch 2 at q = (1/3, 0, 0), ×2, 16 cm⁻¹, 2.0 km/s, 0.22 ps, 6.2%; branch 1 at q = (0, 1/7, 0), ×2, 15 cm⁻¹, 1.9 km/s, 0.15 ps, 4.8%; branch 1 at q = (1/3, 0, 0), ×2, 12 cm⁻¹, 2.1 km/s, 0.11 ps, 3.4%; branch 1 at q = (1/3, 1/7, −1/3), ×4, 22 cm⁻¹, 2.2 km/s, 0.04 ps, 2.8%; branch 3 at q = (1/3, 0, 0), ×2, 22 cm⁻¹, 2.6 km/s, 0.05 ps, 2.4%; branch 1 at q = (0, 1/7, 1/3), ×4, 26 cm⁻¹, 2.1 km/s, 0.03 ps, 2.3%; branch 2 at q = (0, 1/7, 0), ×2, 17 cm⁻¹, 1.9 km/s, 0.06 ps, 1.9%; branch 1 at q = (1/3, 0, −1/3), ×2, 16 cm⁻¹, 1.7 km/s, 0.06 ps, 1.6%. The modes nearest Γ also stand for the longer waves that the mesh misses, so their shares, and those of the lowest frequencies, depend on the mesh. The four-phonon rates are sampled at random, so the lifetime and share of a mode that is scattered mostly that way can be far off.", "It would be 2% higher without four-phonon scattering, the same with one isotope of each element, and the same by relaxation times, which treat every collision as resisting the flow. Tunnelling between modes gives 100% of it, or 4.0 W/(m K), which is left out of the shares of the heat above. In grains of 100 nm, whose walls scatter every phonon, it is 4.05 W/(m K), or 100% as much. That includes 4.0 W/(m K) of tunnelling, which was calculated again with the walls' scattering added to the modes' widths. Of the heat in those grains, tunnelling aside, half is carried below 75 cm⁻¹ and nine tenths below 1119, and the lowest three branches carry 43%. With tunnelling, the conductivity within such a grain is 3.80 W/(m K) along a, 4.61 along b and 4.53 along c. Tunnelling isn't calculated again for the mean values without four-phonon scattering and with one isotope of each element, but is held at 4.0 W/(m K).", "By the fitted force constants, the lowest optical mode at Γ is 30 cm⁻¹, moving the atoms mostly along b, with 68% of its kinetic energy on O (30% on O1 and 28% on O2), 21% on Cl and 10% on Na (10% on Na2); and the lowest mode of the waves that double the cell, at the zone-boundary point q = (1, 0, 0), is 18 cm⁻¹, moving the atoms mostly along b, with 62% of its kinetic energy on O (28% on O1 and 22% on O2), 20% on Cl and 15% on Na. Under 40 cm⁻¹ the fit can be off by tens of cm⁻¹, and can hide a weak instability. A mode can be low because its atoms are heavy, so these shares needn't show which atom is held most loosely.", "At 600 K its phonons are strongly damped. Heat then also shifts their frequencies, which is left out, and can change the value by a third or more. The widths and the four-phonon share may be too high, and the conductivity too low, since the crystal has stiff bonds, with phonons up to 3756 cm⁻¹, and where such bonds swing, as in a molecular ion, this method can overstate four-phonon scattering. Hydrogen's zero-point motion is large, and its effect on the force constants is left out. In our test, r²SCAN gave LiH 1.5 times its measured conductivity, and NaH 3 times a pressed pellet's.", "In its harmonic spectrum, by frozen waves, a mode at Γ or on the zone's boundary is too soft, beside the calculation's noise, to be sure of its frequency or that it's real."]}, "run_times": {"this_property": ["Drawing of randomly displaced supercells: 5 s on 4 vCPUs (AMD EPYC).", "r²SCAN single point, 74 runs: from 7 s (108 atoms, 2 k-points) to 28 s (180 atoms, 6 k-points) on 16 vCPUs (AMD EPYC), summing to 21 min.", "r²SCAN DFPT permittivity and Born charges with their ground state (36 atoms, 24 k-points, further k-points of its own for the field's response): 22 s on 16 vCPUs (AMD EPYC).", "phono3py and FourPhonon, phonon Boltzmann transport with three-phonon scattering and randomly sampled four-phonon processes, after a fit of force constants to given forces (36 atoms, 126 three-phonon q-points): 19 min on 16 vCPUs (AMD EPYC).", "Together these used 11 vCPU-hours."]}}